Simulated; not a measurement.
{"formula": "TlSmW2O8", "space_group": "C2/c", "property": "relaxed structure and formation energy", "method": {"name": "r²SCAN", "program": "our DFT code", "known_error": "On compounds of trivalent lanthanides with 4f in the core in our tests, it missed measured volumes by 1.5% and five formation enthalpies by 0.1 eV per atom on average. Its competing phases and elements may have used any of our builds. Put on one zero, their energies agreed within 0.13 meV per atom in nine of ten, but about one magnetic run in fifty ended in another state."}, "notes": ["The values with spin–orbit coupling rest on a further run, with no atom moved. All the others leave it out. In our tests on six compounds, our DFT code and VASP differed by 0.01 eV per atom on average in the coupling's effect on the formation energy.", "The hull is built from a list of measured and predicted phases of these elements, in the same method. Most of those were relaxed by a learned potential and then loosely by DFT, which in a few left the potential's cell as it was.", "A label such as O1 counts that element's sites, in the structure's order.", "Our list of phases has no other structure of this formula, so none was compared.", "Sm is calculated as trivalent, with its 4f electrons held in the core, so their moment and levels are left out. Its PAW file is pslibrary's, regenerated with an added f projector that was set by agreement with VASP.", "Holding 4f in the core leaves false steps in formation energy from one lanthanide to the next. In our tests against measurement, and relative to La₂O₃, the sesquioxides in plain r²SCAN are bound too weakly by 0.4 eV for each Pr, 0.25 for Nd and 0.1 for Sm, and too strongly by up to 0.1 for Tb to Er and 0.2 for Tm. Gd's and Lu's, with 4f in the valence, are 0.15 and 0.2 too weak on that scale. The steps are smaller in alloys. The energy above the hull mostly cancels these steps. A frozen 4f shell overstates the lanthanides' contraction. In our r²SCAN tests against measured cells, insulators' volumes were typically 2% too large with Pr or Nd and 1 to 2% too small with Dy to Tm, against 0.5% too large with Y, La or Lu. Sm's empty 4f level may really lie below the conduction band, and narrow the gap.", "The gap in r²SCAN is usually too narrow, unless a real 4f level lies inside it.", "Its values with spin–orbit coupling are our DFT code's without it, plus the changes that VASP finds in r²SCAN, since our DFT code can't add it with our PAW files that hold 4f electrons in the core."], "values": {"formation_energy_eV_per_atom": -2.584, "energy_above_hull_meV_per_atom": 0, "band_gap_eV": 3.71, "gap_is_direct": false, "least_direct_gap_eV": 3.8, "density_g_per_cm3": 8.57, "volume_Å3_per_atom": 13.72, "magnetic_order_without_4f_moments": "none", "formation_energy_with_spin_orbit_eV_per_atom": -2.549, "band_gap_with_spin_orbit_eV": 3.65, "least_direct_gap_with_spin_orbit_eV": 3.74, "dimensions_of_bonding": 3, "is_polar": false, "nearest_neighbours_Å": {"W–O": 1.78, "Sm–O": 2.35, "Tl–O": 2.83}, "neighbours": {"Tl": "10 O at 2.83 to 3.19 Å [2 more O at 3.46 Å]", "Sm": "8 O (4 at 2.35, 2 at 2.40 and 2 at 2.71 Å)", "W": "6 O at 1.78 to 2.31 Å [WO₆ octahedron, uneven bonds, angles 72 to 105°]", "O1": "2 W at 1.95 and 2.11 Å (108° apart), 1 Sm at 2.35 Å and 1 Tl at 3.03 Å", "O2": "1 W at 1.78 Å, 1 Sm at 2.35 Å and 1 Tl at 2.98 Å", "O3": "2 W at 1.79 and 2.31 Å (136° apart) and 2 Tl at 2.83 and 2.92 Å", "O4": "1 W at 1.83 Å, 2 Sm at 2.40 and 2.71 Å and 1 Tl at 3.19 Å"}, "shortest_distances_of_other_pairs_Å": {"W–W": 3.28, "Sm–W": 3.61, "Tl–W": 3.77, "Tl–Sm": 3.81}, "lowest_mixture_of_other_formulas": [{"formula": "Sm2W2O9", "space_group": "P2_1/c", "share_of_atoms": 0.542, "formation_energy_eV_per_atom": -3.011, "structure_is_by_analogy": true}, {"formula": "Tl2W2O7", "space_group": "P2_1/c", "share_of_atoms": 0.458, "formation_energy_eV_per_atom": -1.999, "structure_is_by_analogy": true}], "energy_above_that_mixture_meV_per_atom": -37}, "measured": ["Measured at an unlisted temperature: a = 10.770 Å, b = 10.597 Å, c = 7.597 Å and β = 130.09° (Monatshefte für Chemie - Chemical Monthly, 1987; COD 2002400). The relaxed volume is 0.7% smaller. In the measured cell, the relaxed fractional coordinates put every atom within 0.15 Å of its measured place.", "Measured: volume 13.82 Å³/atom (diffraction)."], "structure": {"cell": {"a": 10.77, "b": 10.604, "c": 7.599, "beta": 130.62}, "sites": [["Tl", "4e", 0, 0.2055, 0.25], ["Sm", "4e", 0, 0.7728, 0.25], ["W", "8f", 0.1944, 0.4991, 0.7334], ["O", "8f", 0.0252, 0.3941, 0.9744], ["O", "8f", 0.1299, 0.0775, 0.6901], ["O", "8f", 0.1885, 0.4285, 0.4402], ["O", "8f", 0.2313, 0.1567, 0.1324]], "relaxed_in": "r²SCAN", "before_relaxation": {"source": "a measured one from the Crystallography Open Database", "space_group": "C2/c", "cell": {"a": 10.77, "b": 10.597, "c": 7.597, "beta": 130.09}, "sites": [["Tl", "4e", 0, 0.2037, 0.25], ["Sm", "4e", 0, 0.7715, 0.25], ["W", "8f", 0.1939, 0.4984, 0.7325], ["O", "8f", 0.024, 0.393, 0.971], ["O", "8f", 0.115, 0.082, 0.683], ["O", "8f", 0.187, 0.429, 0.441], ["O", "8f", 0.229, 0.157, 0.125]]}}, "notes_on_the_results": {"notes": ["DFT reaches this structure both by itself and after a learned potential has taken the relaxation's first steps. No distortion of lower symmetry was looked for, except any that an order of spins or orbitals brings, so the crystal may be unstable against one.", "Through its 10 O, Tl shares faces with 2 Sm, edges with 2 Tl and 8 W, and corners with 2 Sm. Through its 8 O, Sm shares faces with 2 Tl, edges with 2 Sm and 2 W, and corners with 2 Tl and 6 W. Through its 6 O, W shares edges with 4 Tl, 1 Sm and 1 W, and corners with 3 Sm and 2 W (W–O–W 136°).", "The formation energy is relative to hcp Tl, rhombohedral Sm, bcc W and O₂ molecules.", "No moments survive from a start with parallel spins.", "The band gap is indirect, from the zone-boundary point k = (0, 1, 0) to a point near k = (0.92, 0, −0.73). At their nearest, the two edges' k-points lie 0.25 Å⁻¹ apart. The least direct gap lies at a point near k = (0.04, 1, −0.17). Here k is in the reciprocal axes of the conventional cell.", "In VASP's r²SCAN, the gap with spin–orbit coupling is 3.65 eV, against 3.71 eV without it."]}, "run_times": {"relaxation_and_ground_state": ["The learned potential PET-OMat, first guess at the structure, which DFT may not use (24 atoms): 7 s on 4 vCPUs (AMD EPYC).", "Our DFT code, r²SCAN single point, 2 runs (24 atoms, 3×3×3 k-mesh, spin-polarised): 22 s each on 4 vCPUs (AMD EPYC).", "Our DFT code, r²SCAN single point (24 atoms, 5×5×5 k-mesh): 11 s on 16 vCPUs (AMD EPYC).", "Our DFT code, r²SCAN relaxation, 2 runs (24 atoms, 3×3×3 k-mesh): 13 s (8 steps) and 19 s (7 steps) on 16 vCPUs (AMD EPYC).", "Our DFT code, r²SCAN single point with band energies (24 atoms, 3×3×3 k-mesh, bands at 75 k-points): 16 s on 16 vCPUs (AMD EPYC).", "Our DFT code, r²SCAN single point with band energies (24 atoms, 3×3×3 k-mesh, bands at 17 k-points): 16 s on 4 vCPUs (AMD EPYC)."]}}